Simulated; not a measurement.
{"formula": "C4H12F6N10Si", "space_group": "P-1", "property": "Bader charges", "method": {"name": "r²SCAN+rVV10, with Bader's analysis of the density", "program": "our DFT code", "known_error": "In our tests on over 100 crystals, our DFT code's and VASP's mean charges of an element differed by 0.01 e in the median, and by about 0.3 e at most, in perchlorates, where our DFT code's match a calculation with all the electrons."}, "notes": ["Sites are numbered by element in the order of the structure's list, and are given only where an element's atoms differ by 0.05 e or more.", "A Bader charge is not an oxidation state: in a salt it's usually smaller, and in an alloy it also counts how the atoms share the space.", "Our own script averages the atoms' charges, and gives any maximum of the density on a bond between two like atoms of a non-metal or metalloid to those atoms.", "The remaining notes are on the crystal's structure and ground state.", "In a crystal of molecules, the gap in r²SCAN+rVV10 was typically 35 to 45% narrower than by G₀W₀ in our tests."], "structure": {"cell": {"a": 6.086, "b": 7.372, "c": 7.385, "alpha": 97.72, "beta": 106.95, "gamma": 110.67}, "sites": [["Si", "1a", 0, 0, 0], ["C", "2i", 0.1478, 0.7795, 0.4989], ["C", "2i", 0.2475, 0.4075, 0.6925], ["N", "2i", 0.0925, 0.4675, 0.7529], ["N", "2i", 0.0977, 0.2478, 0.5351], ["N", "2i", 0.159, 0.6457, 0.3696], ["N", "2i", 0.342, 0.9335, 0.6418], ["N", "2i", 0.4966, 0.484, 0.768], ["H", "2i", 0.1344, 0.5935, 0.8552], ["H", "2i", 0.1538, 0.1735, 0.4431], ["H", "2i", 0.31, -0.008, 0.7591], ["H", "2i", 0.4038, 0.575, 0.2929], ["H", "2i", 0.408, 0.3828, 0.1273], ["H", "2i", 0.4839, 0.0652, 0.3278], ["F", "2i", 0.0381, 0.7865, 0.9452], ["F", "2i", 0.1607, 0.0368, 0.2425], ["F", "2i", 0.2743, 0.1317, 0.9721]], "relaxed_in": "r²SCAN+rVV10", "starting_structure": "a calculated one from the Materials Project"}, "values": {"mean_charges_e": {"Si": 3.41, "C": 1.74, "N": -1.14, "H": 0.52, "F": -0.87}, "charges_of_unlike_sites_e": {"C1": 1.69, "C2": 1.78, "N1": -0.92, "N2": -1.35, "N3": -0.8, "N4": -1.31, "N5": -1.35, "H1": 0.54, "H2": 0.55, "H3": 0.5, "H4": 0.52, "H5": 0.52, "H6": 0.5}, "mean_basin_volumes_Å3": {"Si": 2.3, "C": 4.4, "N": 14.8, "H": 2.5, "F": 14.4}}, "ground_state": {"method": "r²SCAN+rVV10", "program": "our DFT code", "energy_above_hull_meV_per_atom": 79, "magnetic_order": "none"}, "run_times": {"this_property": ["Our DFT code, r²SCAN+rVV10 single point with Bader charges (33 atoms, 150 k-points): 24 s on 16 vCPUs (Intel Xeon)."]}}